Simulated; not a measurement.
{"formula": "YSiO", "space_group": "R-3m", "property": "band gap under pressure", "method": {"name": "r²SCAN, from cells of slightly less and more volume with the shape and atoms relaxed, at 0 K", "program": "dft", "known_error": "In our tests of r²SCAN on nine mostly stiff crystals without moments, the gap's dE/d ln V was on average 1.0 eV from the measured one and its dE/dP 7 meV per GPa, though a soft crystal's error per GPa can be many times that."}, "caution": "Some of these results are doubtful; see the notes after them.", "values": {"gap_slope_with_pressure_meV_per_GPa": -10.0, "gap_slope_with_log_volume_eV": 1.12, "least_direct_gap_slope_with_log_volume_eV": -0.96, "hydrostatic_bulk_modulus_GPa": 113}, "structure": {"cell": {"a": 3.783, "c": 25.007}, "sites": [["Y", "6c", 0, 0, 0.2239], ["Si", "6c", 0, 0, 0.3528], ["O", "6c", 0, 0, 0.1315]], "relaxed_in": "r²SCAN", "starting_structure": "a guess, made by putting other elements into another crystal's structure, and relaxing or resizing it with learned potentials"}, "ground_state": {"method": "r²SCAN", "program": "dft", "energy_above_hull_meV_per_atom": 0, "band_gap_eV": 0.79, "magnetic_order": "none"}, "notes_on_the_results": {"notes": ["With 2% less and more volume (steps of 0.02 in ln V), and the shape and atoms relaxed, the pressure changes by +2.35 and −2.15 GPa, which is a bulk modulus of 113 GPa. Each 1% of volume changes a by 0.30% and c by 0.40%.", "The r²SCAN gap changes by −23 meV when squeezed and by +22 meV when stretched, so dE/d ln V is 1.12 eV and dE/dP is −10.0 meV per GPa.", "The least direct gap changes by +19 meV when squeezed and by −20 meV when stretched, so its dE/d ln V is −0.96 eV and its dE/dP is 8.5 meV per GPa.", "A slope of under 1 eV in the volume is within the method's error, so even its sign is unsure.", "The remaining notes are on the crystal's structure and ground state.", "At its size, the gap in r²SCAN is typically 20 to 40% too narrow, by our tests, and can be under half the real one."]}, "run_times": {"this_property": ["r²SCAN relaxation in a fixed cell, 5 runs (6 atoms, 432 k-points): from 10 s (1 step) to 16 s (5 steps) on 4 vCPUs (AMD EPYC), summing to 64 s.", "r²SCAN single point with band energies, 3 runs (6 atoms, 256 k-points, bands at 48 k-points): 8 to 9 s each on 4 vCPUs (AMD EPYC), summing to 26 s.", "Together these used 6.0 vCPU-minutes."]}}